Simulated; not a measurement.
{"formula": "C8H6Cl4CuN4", "space_group": "P2_1/c", "property": "magnetic ground state among collinear orders", "method": {"name": "r²SCAN+rVV10", "program": "dft", "known_error": "On insulators without a U in our tests, it told rightly whether a magnet has a net moment or is an antiferromagnet in 124 of 135, missed measured ordered moments by 0.4 μB on average, and gave an order to 9 of 22 that really have none. Its competing phases and elements may have used any of our builds. Put on one zero, their energies agreed within 0.13 meV per atom in nine of ten, but about one magnetic run in fifty ended in another state."}, "notes": ["The moments are spins alone, and a site's is that within a sphere whose radius is about 0.4 of its atom's shortest bond.", "A label such as N1 counts that element's sites, in the structure's order.", "r²SCAN binds monovalent Cu in halides too weakly against divalent Cu and the metal, by 0.3 to 0.5 eV for each Cu atom in our tests against measurement. So it makes the real CuCl, CuBr and CuI unstable, and halides with less Cu too stable.", "Without a U, the gap in r²SCAN+rVV10 of a compound with moments on an open d shell can be several times too narrow."], "caution": "Some of these results are doubtful; see the notes after them.", "values": {"magnetic_order": "antiferromagnetic", "kind_of_order_is_decided_in_this_method": true, "net_moment_μB_per_formula_unit": 0.0, "site_moments_μB": {"Cu": [0.6, -0.6], "N1": [0.05, -0.05], "Cl2": [0.09, -0.09]}, "list_of_orders": [{"order": "the ground state's order (spins opposed in all of the Cu–Cu pairs at 3.66 Å and none at 9.36 Å)", "energy_meV_per_magnetic_atom": -3.6}, {"order": "spins opposed in all of the Cu–Cu pairs at 3.66 Å and half at 9.36 Å", "energy_meV_per_magnetic_atom": -3.4}, {"order": "spins opposed in all of the Cu–Cu pairs at 3.66 Å and all at 9.36 Å", "energy_meV_per_magnetic_atom": -3.3}, {"order": "spins opposed in none of the Cu–Cu pairs at 3.66 Å and half at 9.36 Å", "energy_meV_per_magnetic_atom": -0.4}, {"order": "parallel spins", "energy_meV_per_magnetic_atom": 0}]}, "structure": {"cell": {"a": 3.661, "b": 9.796, "c": 15.956, "beta": 99.34}, "sites": [["Cu", "2a", 0, 0, 0], ["C", "4e", 0.0115, 0.1248, 0.1688], ["C", "4e", 0.04, 0.231, 0.2272], ["C", "4e", 0.1586, 0.2258, 0.568], ["C", "4e", 0.1947, 0.1235, 0.6294], ["N", "4e", 0.0665, 0.1485, 0.0891], ["N", "4e", 0.1313, 0.1426, 0.7073], ["H", "4e", 0.0127, 0.7147, 0.2086], ["H", "4e", 0.0591, 0.522, 0.3148], ["H", "4e", 0.2034, 0.2085, 0.5036], ["Cl", "4e", 0.3259, 0.5386, 0.103], ["Cl", "4e", 0.4384, 0.6274, 0.5823]], "relaxed_in": "r²SCAN+rVV10", "starting_structure": "a measured one from the Crystallography Open Database"}, "ground_state": {"method": "r²SCAN+rVV10", "program": "dft", "energy_above_hull_meV_per_atom": 276}, "notes_on_the_results": {"notes": ["By their coarse meshes of k-points, the list's energies can be several meV off.", "Spins are opposed in all of the Cu–Cu pairs at 3.66 Å. The spins form alternating (100) layers, 3.6 Å apart.", "This is the lowest state found from seven collinear starts. The list's distances and energies, per Cu, are from rougher runs with fewer k-points, on the structure relaxed from parallel spins. With the full k-points, and relaxed only where that promised a gain, this state lies 3.5 meV per Cu below parallel spins. Relaxing this order promised next to no gain, so its structure is the one to which the parallel start relaxed. The list leaves out further states, from −0.3 up."]}}